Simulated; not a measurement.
{"formula": "Pm2UO6", "space_group": "Immm", "property": "effective masses", "method": {"name": "r²SCAN without spin–orbit coupling or phonons, as the bare bands' conductivity masses, averaged over each edge's carriers at 300 K", "program": "Our DFT code and BoltzTraP2 26.3.1"}, "notes": ["A carrier's mass is the harmonic mean over directions.", "The distance to the next band is the least at one k-point, among the states within 0.1 eV of the edge.", "Real 4f levels, which are left out, can lie within the gap, and then take the place of a band edge.", "Values are capped at 50 mₑ. A heavier mass is only rough, and the interpolation's noise can make it far too light.", "In reality an actinide's 5f bands are much changed by spin–orbit coupling and by correlation, which are left out, so the figures for any edge that is made of them are only a rough guide.", "Coordinates of k are in the reciprocal axes of the conventional cell.", "The remaining notes are on the crystal's structure and ground state.", "Pm is calculated as trivalent, with its 4f electrons held in the core, so their moment and levels are left out. Its PAW file is pslibrary's, regenerated with an added f projector that was set by agreement with VASP.", "Where empty 5f levels set the gap, that in r²SCAN can be far narrower than a hybrid functional's, and we haven't tested it against measurement.", "With spin–orbit coupling a gap in r²SCAN is usually too narrow, so it needn't be nearer the real one than the gap without.", "The ground state's values with spin–orbit coupling are our DFT code's without it, plus the changes that VASP finds in r²SCAN, since our DFT code can't add it with our PAW files that hold 4f electrons in the core."], "caution": "Some of these results are doubtful; see the notes after them.", "structure": {"cell": {"a": 3.892, "b": 5.464, "c": 11.303}, "sites": [["Pm", "4i", 0, 0, 0.3348], ["U", "2a", 0, 0, 0], ["O", "4h", 0, 0.2745, 0.5], ["O", "8l", 0, 0.2364, 0.1523]], "relaxed_in": "r²SCAN", "starting_structure": "a calculated one from the Alexandria database"}, "values": {"electron_mass_mₑ": 4.1, "electron_masses_by_direction_mₑ": {"along a": 1.4, "along b": 34, "along c": "over 50"}, "electron_density_of_states_mass_mₑ": 11, "effective_density_of_conduction_states_at_300_K_per_cm3": 8.9e+20, "conduction_bottom_at": "zone-boundary point k = (0.5, 0, 0.5)", "distance_to_the_next_conduction_band_eV": 0.4, "hole_mass_mₑ": 1.7, "hole_masses_by_direction_mₑ": {"along a": 1.1, "along b": 2.0, "along c": 2.5}, "hole_density_of_states_mass_mₑ": 2.8, "effective_density_of_valence_states_at_300_K_per_cm3": 1.2e+20, "valence_top_at": "near k = (0.39, 0, 0)", "distance_to_the_next_valence_band_eV": 0.31}, "ground_state": {"method": "r²SCAN", "program": "our DFT code", "energy_above_hull_meV_per_atom": 0, "magnetic_order_without_4f_moments": "none"}, "notes_on_the_results": {"notes": ["Electrons, whose edge lies at the zone-boundary point k = (0.5, 0, 0.5): 1.44 mₑ along a, 33.6 along b and 1200 along c, with a harmonic mean of 4.15. Their density-of-states mass, with all bands and valleys, is 10.8 mₑ. At the edge's own wavevector, the next band lies 0.52 eV higher. Among the states within 0.1 eV of the edge, that vertical distance falls to about 0.40 eV.", "The remaining notes are on the crystal's structure and ground state.", "The ground state's band edges weren't searched for again with spin–orbit coupling, so its gap with that may be too wide."], "on_the_method": {"known_error": "We have no test on bands as narrow as its electrons', whose masses depend strongly on the functional, and whose real carriers often hop as small polarons."}}, "run_times": {"this_property": ["Our DFT code, r²SCAN single point with band energies, 2 runs (9 atoms, 72 k-points): 6 s (bands at 1 k-point) and 13 s (bands at 77 k-points) on 4 vCPUs (Intel Xeon).", "Our DFT code, r²SCAN single point with band energies, 4 runs (9 atoms, 72 k-points): from 6 s (bands at 255 k-points) to 11 s (bands at 291 k-points) on 16 vCPUs (Intel Xeon), summing to 30 s.", "BoltzTraP2, band interpolation and Boltzmann transport (9 atoms, 4 bands, 587 irreducible k-points): 7 s on 4 vCPUs (AMD EPYC).", "Together these used 9.7 vCPU-minutes."]}}